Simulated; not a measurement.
{"formula": "Pd3Se4", "space_group": "C2/m", "property": "relaxed structure and formation energy", "method": {"name": "r²SCAN", "program": "dft", "known_error": "On compounds other than oxides and halides in our tests, it missed measured formation enthalpies by 0.06 eV per atom and volumes by 1.6% on average. Its competing phases and elements may have used any of our builds. Put on one zero, their energies agreed within 0.13 meV per atom in nine of ten, but about one magnetic run in fifty ended in another state."}, "notes": ["A learned potential took the relaxation's first steps, and DFT finished it. No distortion of lower symmetry was looked for, except any that an order of spins or orbitals brings, so the crystal may be unstable against one.", "The hull is built from a list of measured and predicted phases of these elements, in the same method. Most of those were relaxed by a learned potential and then loosely by DFT, which in a few left the potential's cell as it was.", "In our tests the cohesive energies of 22 transition metals missed by 0.4 eV per atom on average, and a compound carries its elements' errors in proportion.", "The states at the Fermi level are averaged over about 0.1 eV.", "A label such as Pd1 counts that element's sites, in the structure's order.", "The formation energy is relative to fcc Pd (ferromagnetic in r²SCAN, unlike the real metal; the moments lower that metal by about 10 meV per Pd atom) and trigonal Se."], "structure": {"cell": {"a": 12.82, "b": 3.835, "c": 6.406, "beta": 118.91}, "sites": [["Pd", "2a", 0, 0, 0], ["Pd", "4i", 0.2616, 0, 0.2826], ["Se", "4i", 0.1162, 0, 0.4557], ["Se", "4i", 0.3612, 0, 0.0161]], "relaxed_in": "r²SCAN", "before_relaxation": {"source": "a calculated one from the Alexandria database", "space_group": "C2/m", "cell": {"a": 12.666, "b": 3.892, "c": 6.459, "beta": 118.74}, "sites": [["Pd", "2a", 0, 0, 0], ["Pd", "4i", 0.2646, 0, 0.2885], ["Se", "4i", 0.1109, 0, 0.4559], ["Se", "4i", 0.359, 0, 0.0093]]}}, "values": {"formation_energy_eV_per_atom": -0.316, "energy_above_hull_meV_per_atom": 46, "cohesive_energy_eV_per_atom": 3.52, "band_gap_eV": 0.0, "states_at_fermi_level_per_eV_per_atom": 0.41, "unenhanced_sommerfeld_coefficient_mJ_per_K2_per_mol_of_atoms": 0.97, "density_g_per_cm3": 7.65, "volume_Å3_per_atom": 19.69, "magnetic_order": "none", "dimensions_of_bonding": 3, "is_polar": false, "nearest_neighbours_Å": {"Pd–Se": 2.53}, "neighbours": {"Pd1": "6 Se (2 at 2.56 and 4 at 2.65 Å) and 2 Pd at 2.94 Å [PdSe₆ octahedron]", "Pd2": "6 Se at 2.53 to 2.63 Å and 1 Pd at 2.94 Å [PdSe₆ octahedron, angles 80 to 99°]", "Se1": "4 Pd (2 at 2.53, 1 at 2.56 and 1 at 2.59 Å)", "Se2": "5 Pd (1 at 2.58, 2 at 2.63 and 2 at 2.65 Å)"}, "lowest_mixture_of_other_formulas": [{"formula": "PdSe", "space_group": "P4_2/m", "share_of_atoms": 0.571, "formation_energy_eV_per_atom": -0.389, "structure_is_from": "the Materials Project"}, {"formula": "PdSe2", "space_group": "Pbca", "share_of_atoms": 0.429, "formation_energy_eV_per_atom": -0.325, "structure_is_from": "the Materials Project"}], "energy_above_that_mixture_meV_per_atom": 46}, "notes_on_the_results": {"notes": ["Through its 6 Se, Pd1 shares faces with 2 Pd, edges with 2 Pd, and corners with 12 Pd (Pd–Se–Pd 126 to 133°). Through its 6 Se, Pd2 shares a face with 1 Pd, edges with 6 Pd, and corners with 6 Pd (Pd–Se–Pd 126 to 133°).", "Another structure of this formula, one built by analogy with a form of Ni₃Se₄, in space group Fd-3m, lies 10 meV per atom below the crystal. That structure has a formation energy of −0.326 eV per atom and 21.0 Å³ per atom, and is listed with 14 atoms in its primitive cell. On its own mesh of k-points, that structure's gap is zero in r²SCAN.", "The relaxed crystal is itself among the listed phases, one built by analogy with a form of Ni₃Se₄.", "No lower state came from starting with parallel spins."]}, "run_times": {"relaxation_and_ground_state": ["The learned potential PET-MAD, first guess at the structure, which DFT may not use (7 atoms): 11 s on 4 vCPUs (Intel Xeon).", "r²SCAN single point, 4 runs (7 atoms): from 12 s (240 k-points, light settings) to 26 s (240 k-points, spin-polarised, light settings) on 4 vCPUs (AMD EPYC), summing to 72 s.", "r²SCAN single point (7 atoms, 648 k-points): 10 s on 16 vCPUs (AMD EPYC).", "r²SCAN relaxation (7 atoms, 288 k-points, 6 steps): 16 s on 16 vCPUs (AMD EPYC).", "r²SCAN single point with band energies (7 atoms, 324 k-points, bands at 414 k-points): 14 s on 16 vCPUs (AMD EPYC).", "Together these used 16 vCPU-minutes."]}}